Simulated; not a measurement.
{"formula": "SrCr6S8", "space_group": "R-3", "property": "magnetic moments under pressure", "method": {"name": "r²SCAN, from cells of slightly less and more volume with the shape and atoms relaxed, at 0 K", "program": "dft", "known_error": "In our tests of r²SCAN on three strongly magnetic metals, the net moment's fall with pressure was within 12% of the measured one in two of them, but three times too small in YFe₂, and in 29 crystals whose d ln m/d ln V was 1 or more, another meta-GGA found no magnetic order in half, and typically differed by a factor of two in the rest."}, "notes": ["r²SCAN can give V, Cr or Mn moments that are too large, or that the real metal lacks, and may then make it far too soft. In one test, on ten metals in which a third or more of the atoms were of those elements and had at least 1 μB, three bulk moduli were 24 to 43% below the measured ones, and the rest within 18%.", "The remaining notes are on the crystal's structure and ground state.", "r²SCAN can give a metal moments that are too large, or that the real one lacks, and can choose the wrong order.", "r²SCAN's large moments on Cr made several metals' volumes over 5% too large in our tests.", "r²SCAN puts the magnetic metals Cr, Fe and Co too low in energy beside many of their compounds, so this crystal's energy above the hull may be too high."], "caution": "The crystal's structure or ground state is in some doubt; see the notes after the results.", "structure": {"cell": {"a": 9.285, "c": 11.37}, "sites": [["Sr", "3a", 0, 0, 0], ["Cr", "18f", 0.018, 0.1924, 0.3947], ["S", "6c", 0, 0, 0.2558], ["S", "18f", 0.0212, 0.388, 0.2511]], "relaxed_in": "r²SCAN", "starting_structure": "a calculated one from the Alexandria database"}, "values": {"log_moment_slope_with_log_volume": 0.49, "hydrostatic_bulk_modulus_GPa": 54.3}, "ground_state": {"method": "r²SCAN", "program": "dft", "energy_above_hull_meV_per_atom": 29, "magnetic_order": "antiferromagnetic"}, "notes_on_the_results": {"notes": ["With 2% less and more volume (steps of 0.02 in ln V), and the shape and atoms relaxed, in the same magnetic order, the pressure changes by +1.14 and −1.03 GPa, which is a bulk modulus of 54.3 GPa. Each 1% of volume changes a by 0.42% and c by 0.16%.", "The integral of the spin density's size, which is 1.35 μB per atom, changes by −1.01% when squeezed and by +0.96% when stretched, so d ln m/d ln V is 0.49.", "The remaining notes are on the crystal's structure and ground state.", "In its magnetic order, a distortion strains the crystal by up to 0.8% and shifts atoms by up to 0.06 Å, which is averaged out in the structure that is given.", "The ground state's bands, in r²SCAN, touch or overlap only slightly, and that functional can close a real gap."]}, "run_times": {"this_property": ["r²SCAN relaxation in a fixed cell, 11 runs (30 atoms, 210 k-points, spin-polarised): from 3.2 min (2 steps) to 6.9 min (7 steps) on 16 vCPUs (AMD EPYC), summing to 53 min."]}}